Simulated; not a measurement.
{"formula": "Cs2RbInP2", "space_group": "Ibam", "property": "effective masses", "method": {"name": "r²SCAN+rVV10 without spin–orbit coupling or phonons, as the bare bands' conductivity masses, averaged over each edge's carriers at 300 K", "program": "The DFT code and BoltzTraP2 26.3.1", "known_error": "In our tests against HSE06 with spin–orbit coupling, r²SCAN's mean masses were 8% off for the electrons of 12 semiconductors and 13% off for the holes of nine, which were mostly too light."}, "notes": ["A carrier's mass is the harmonic mean over directions.", "The distance to the next band is the least at one k-point, among the states within 0.1 eV of the edge.", "Coordinates of k are in the reciprocal axes of the conventional cell.", "The remaining notes are on the crystal's structure and ground state.", "The gap in r²SCAN+rVV10 is typically 20 to 30% too narrow, by our tests."], "values": {"electron_mass_mₑ": 0.23, "electron_masses_by_direction_mₑ": {"along a": 0.19, "along c": 0.24, "along b": 0.26}, "electron_density_of_states_mass_mₑ": 0.22, "effective_density_of_conduction_states_at_300_K_per_cm3": 2.6e+18, "conduction_bottom_at": "Γ", "distance_to_the_next_conduction_band_eV": 0.45, "hole_mass_mₑ": 1.5, "hole_masses_by_direction_mₑ": {"along a": 0.93, "along c": 1.5, "along b": 4.1}, "hole_density_of_states_mass_mₑ": 2.5, "effective_density_of_valence_states_at_300_K_per_cm3": 1e+20, "valence_top_at": "near k = (0, 0.37, 0)", "distance_to_the_next_valence_band_eV": 0.04}, "structure": {"cell": {"a": 7.793, "b": 15.658, "c": 6.931}, "sites": [["Cs", "8j", 0.2345, 0.3218, 0], ["Rb", "4a", 0, 0, 0.25], ["In", "4b", 0.5, 0, 0.25], ["P", "8j", 0.1808, 0.5909, 0]], "relaxed_in": "r²SCAN+rVV10", "starting_structure": "a calculated one from the Alexandria database"}, "ground_state": {"method": "r²SCAN+rVV10", "program": "dft", "energy_above_hull_meV_per_atom": 0, "magnetic_order": "none"}, "run_times": {"this_property": ["r²SCAN+rVV10 single point with band energies, 6 runs (12 atoms, 24 k-points): from 8 s (bands at 30 k-points) to 26 s (bands at 320 k-points) on 16 vCPUs (Intel Xeon), summing to 1.8 min.", "r²SCAN+rVV10 single point with band energies (12 atoms, 24 k-points, bands at 1 k-point): 10 s on 4 vCPUs (Intel Xeon).", "BoltzTraP2, band interpolation and Boltzmann transport (12 atoms, 5 bands, 517 irreducible k-points): 10 s on 4 vCPUs (AMD EPYC).", "Together these used 30 vCPU-minutes."]}}